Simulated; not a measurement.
{"formula": "YBiO3", "space_group": "C2/c", "property": "large polarons", "method": {"name": "r²SCAN, by Fröhlich's model and Feynman's solution of it, from the band masses, the Born charges and the vibrations at Γ", "program": "dft", "known_error": "In our tests on six simple semiconductors and halides, the electrons' coupling lay within 20% of the value that follows from measurements in five (listed by Devreese, arXiv:cond-mat/0004497) and was half of it in CuCl (whose measured phonon we took from memory), and holes, edges of d or f bands and compounds of Pb, Bi or Po weren't tested."}, "notes": ["Spin–orbit coupling is left out. Where an edge is made of the levels of Bi, other than s levels, it can change that carrier's mass severalfold, and the other values change with the mass.", "Masses are in electron masses, at the polar phonons' energy from each band edge, and α is the Fröhlich coupling. The model leaves out short-range forces, which can trap a carrier whatever its α.", "Here k is in the reciprocal vectors of the cell that is given.", "The remaining notes are on the crystal's structure and ground state.", "With spin–orbit coupling a gap in r²SCAN is usually too narrow, so it needn't be nearer the real one than the gap without."], "caution": "The crystal's structure or ground state is in some doubt; see the notes after the results.", "values": {"electron_frohlich_coupling": 2.74, "electron_polaron_binding_meV": 130, "electron_polaron_mass_m_e": 1.2, "hole_frohlich_coupling": null, "hole_polaron_binding_meV": null, "hole_polaron_mass_m_e": null, "mean_longitudinal_polar_phonon_meV": 45}, "structure": {"cell": {"a": 10.43, "b": 6.217, "c": 10.649, "beta": 108.51}, "sites": [["Y", "4c", 0.25, 0.25, 0], ["Y", "4e", 0, 0.2505, 0.25], ["Bi", "8f", 0.1363, 0.1623, 0.6357], ["O", "8f", 0.0765, 0.1672, 0.0787], ["O", "8f", 0.1492, 0.0371, 0.8253], ["O", "8f", 0.1709, 0.4577, 0.367]], "relaxed_in": "r²SCAN", "starting_structure": "a guess, made by putting other elements into another crystal's structure, and relaxing or resizing it with learned potentials"}, "ground_state": {"method": "r²SCAN", "program": "dft", "energy_above_hull_meV_per_atom": 51, "magnetic_order": "none"}, "notes_on_the_results": {"notes": ["ε∞ is 4.42 and ε₀ is 22.8, and 1/ε∞ − 1/ε₀, as a mean over directions, is 0.179. The longitudinal polar modes that screen most lie between 9 and 75 meV. One mean stands for them only roughly.", "Electrons, at the zone-boundary point k = (1, 0, 0): the conductivity mass is 0.66, and α uses ⟨√m⟩² = 0.68. Summed over the polar modes, α is 2.74, and with a mean phonon of 46 meV the length √(ħ/2mω) is 11.1 Å. The polaron is bound by 130 meV, and its mass is 1.2.", "Holes, at a point near k = (0.31, 0.54, −0.43): the conductivity mass is 0.71, and α uses ⟨√m⟩² = 5.0. Summed over the polar modes, α is 7.65, and with a mean phonon of 45 meV the length √(ħ/2mω) is 4.1 Å. The polaron is bound by 406 meV, and its mass is 3.2. With the band's anisotropy, the coupling is taken to add to the polaron's mass as α = 5.26 would in a round band. By direction and band, the masses run from about 1.9 to 17 or more, so one mass stands for them only roughly. The polaron's binding and mass are unsure, since so strongly coupled a carrier may well trap itself and hop, which a large polaron's model doesn't describe. None of these numbers for the holes counts as a value, since in some directions their band turns back short of the energy at which its mass is fitted, which can make the conductivity mass several times too light, and since in r²SCAN another valley at a point near k = (0.51, 0.48, −0.03), or a flat stretch of the band, lies within 0.05 eV of their edge, and the model leaves that out.", "The remaining notes are on the crystal's structure and ground state.", "Only estimates put some other structures of this formula higher, so one may still be lower. They rest on stored DFT results in the DFT code's r²SCAN+D4, shifted by a fit to the scale of the DFT code's r²SCAN. Only the shift depends on structures that a learned potential relaxed.", "Without spin–orbit coupling, a wide gap in r²SCAN of an oxide of Bi is typically within about 10% of the measured edge of absorption."]}, "run_times": {"this_property": ["r²SCAN DFPT Γ-point phonons, permittivity and Born charges with their ground state (20 atoms, 30 k-points, further k-points of its own for the field's response): 63 s on 16 vCPUs (AMD EPYC).", "r²SCAN DFPT Γ-point phonons with their ground state (20 atoms, 108 k-points): 80 s on 16 vCPUs (AMD EPYC).", "r²SCAN single point with band energies, 4 runs (20 atoms, 30 k-points): from 9 s (bands at 37 k-points) to 23 s (bands at 393 k-points) on 16 vCPUs, summing to 57 s.", "r²SCAN single point with band energies, 4 runs (20 atoms, 30 k-points): from 10 s (bands at 1 k-point) to 13 s (bands at 15 k-points) on 4 vCPUs (AMD EPYC), summing to 48 s.", "Together these used 57 vCPU-minutes."]}}